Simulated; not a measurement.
{"series": "Interstitial H inside the electrode, for monoclinic ZrO₂ between electrodes, by the electrode", "what_changes": "the electrode", "about": "These values are gathered from the members' own records, and the series may have further members that aren't given here. A pair of members is compared in the methods that have both. The methods disagree on it if two put it in opposite orders, each by more than any stated margin, and it's otherwise too close to tell if one is within that margin. Signs are counted likewise. A percentage is null where the mean size is within the margin. Agreement between methods doesn't show that they're right.", "quantities": [{"quantity": "the formation energy at the electrode's Fermi level, with atoms from their elements, in eV", "methods_and_checks": ["Plane-wave PAW DFT, with waves that fade out about a cutoff of 510 eV and end at 561, a shifted 2×2×1 k-mesh and 0.2 eV of Gaussian smearing, extrapolated to none. The meta-GGA r²SCAN relaxed all the atoms, and so did the screened hybrid HSE06 for a defect that was put over 3.5 Å into the oxide. The other values, with the meta-GGA LAK's and the GGA PBEsol's, are single points on r²SCAN's structures. Each functional's last run had a search for lower electronic states, and a free spin unless a note says otherwise. A hybrid gives the oxide the widest gap of these, and is the least suited to the metal. Against 10 measured barriers for electrons, in stacks with stoichiometric interfaces, HSE06 was 1.34 eV off on average (42% of their size), mostly too low. That failed our check, as it did no better between like cases than predicting no change. Against 8 measured barriers for electrons, in stacks with oxidised interfaces, HSE06 was 0.80 eV off on average (25% of their size), mostly too low. That failed our check, as it did no better between like cases than predicting no change. A defect's shift of the barrier had the measured sign in 9 of 9 cases in HSE06, as a median over sites, though 7 of those medians were under 0.1 eV. No formation energy or size of a shift was checked. The members also differ in their sites' own bonding. Each stack has its own density, of 6 to 11 × 10¹³ defects per cm², and no energy is corrected to a lone defect."], "members": [{"member": "TiN(001) with 5.5 more O per nm², on the oxide's (010) face, 3.3 Å inside the electrode from interface 1", "note": "It's only metastable here: a relaxation in which the atom left this region gave a lower formation energy, of about 1.39 eV in r²SCAN.", "HSE06": 2.16, "LAK": 2.3, "r²SCAN": 2.21, "PBEsol": 1.94}, {"member": "TiN(001), on the oxide's (010) face, 3.6 Å inside the electrode from interface 2", "note": "In LAK and PBEsol the oxide's inner atoms hold a little charge at the Fermi level, in the tails of the electrode's states or in states of their own. The defect's forces on r²SCAN's structure reach 0.7 eV/Å in PBEsol, so a relaxation of its own would lower that energy. The electrode has drawn O outwards, so that the oxide's outer layers are rebuilt and have O vacancies of their own. This stack's scavenging energies on an inner site of N are for the electrode's middle plane. ", "HSE06": 2.26, "LAK": 2.37, "r²SCAN": 2.23, "PBEsol": 1.89}], "agreement": {"margin": 0.05, "all methods": {"on_each_member's_sign": {"agree": 2, "disagree": 0}, "on_each_pair's_order": {"agree": 0, "disagree": 0, "too_close_to_tell": 1}}, "LAK against HSE06": {"on_each_member's_sign": {"agree": 2, "disagree": 0}, "on_each_pair's_order": {"agree": 1, "disagree": 0}, "mean_difference": 0.125, "mean_absolute_difference_as_percent_of_the_mean_size": 5.7, "mean_absolute_difference_in_changes_between_members_as_percent_of_their_mean_size": 30.0}, "r²SCAN against HSE06": {"on_each_member's_sign": {"agree": 2, "disagree": 0}, "on_each_pair's_order": {"agree": 0, "disagree": 0, "too_close_to_tell": 1}, "mean_difference": 0.01, "mean_absolute_difference_as_percent_of_the_mean_size": 1.8, "mean_absolute_difference_in_changes_between_members_as_percent_of_their_mean_size": 80.0}, "PBEsol against HSE06": {"on_each_member's_sign": {"agree": 2, "disagree": 0}, "on_each_pair's_order": {"agree": 0, "disagree": 0, "too_close_to_tell": 1}, "mean_difference": -0.295, "mean_absolute_difference_as_percent_of_the_mean_size": 13.3, "mean_absolute_difference_in_changes_between_members_as_percent_of_their_mean_size": 150.0}}}, {"quantity": "the shift of the electron barrier at the nearer interface, scaled in proportion to 10¹⁴ defects per cm², in eV", "methods_and_checks": ["Plane-wave PAW DFT, with waves that fade out about a cutoff of 510 eV and end at 561, a shifted 2×2×1 k-mesh and 0.2 eV of Gaussian smearing, extrapolated to none. The meta-GGA r²SCAN relaxed all the atoms, and so did the screened hybrid HSE06 for a defect that was put over 3.5 Å into the oxide. The other values, with the meta-GGA LAK's and the GGA PBEsol's, are single points on r²SCAN's structures. Each functional's last run had a search for lower electronic states, and a free spin unless a note says otherwise. A hybrid gives the oxide the widest gap of these, and is the least suited to the metal. Against 10 measured barriers for electrons, in stacks with stoichiometric interfaces, HSE06 was 1.34 eV off on average (42% of their size), mostly too low. That failed our check, as it did no better between like cases than predicting no change. Against 8 measured barriers for electrons, in stacks with oxidised interfaces, HSE06 was 0.80 eV off on average (25% of their size), mostly too low. That failed our check, as it did no better between like cases than predicting no change. A defect's shift of the barrier had the measured sign in 9 of 9 cases in HSE06, as a median over sites, though 7 of those medians were under 0.1 eV. No formation energy or size of a shift was checked. The members also differ in their sites' own bonding. Each stack has its own density, of 6 to 11 × 10¹³ defects per cm², and no energy is corrected to a lone defect."], "members": [{"member": "TiN(001) with 5.5 more O per nm², on the oxide's (010) face, 3.3 Å inside the electrode from interface 1", "note": "It's only metastable here: a relaxation in which the atom left this region gave a lower formation energy, of about 1.39 eV in r²SCAN.", "HSE06": 0.01, "LAK": 0.01, "r²SCAN": 0.01, "PBEsol": 0.01}, {"member": "TiN(001), on the oxide's (010) face, 3.6 Å inside the electrode from interface 2", "note": "In LAK and PBEsol the oxide's inner atoms hold a little charge at the Fermi level, in the tails of the electrode's states or in states of their own. The defect's forces on r²SCAN's structure reach 0.7 eV/Å in PBEsol, so a relaxation of its own would lower that energy. The electrode has drawn O outwards, so that the oxide's outer layers are rebuilt and have O vacancies of their own. This stack's scavenging energies on an inner site of N are for the electrode's middle plane. ", "HSE06": 0.03, "LAK": 0.03, "r²SCAN": 0.03, "PBEsol": 0.02}], "agreement": {"margin": 0.02, "all methods": {"on_each_member's_sign": {"agree": 0, "disagree": 0, "too_close_to_tell": 2}, "on_each_pair's_order": {"agree": 0, "disagree": 0, "too_close_to_tell": 1}}, "LAK against HSE06": {"on_each_member's_sign": {"agree": 1, "disagree": 0, "too_close_to_tell": 1}, "on_each_pair's_order": {"agree": 0, "disagree": 0, "too_close_to_tell": 1}, "mean_difference": 0.0, "mean_absolute_difference_as_percent_of_the_mean_size": null, "mean_absolute_difference_in_changes_between_members_as_percent_of_their_mean_size": null}, "r²SCAN against HSE06": {"on_each_member's_sign": {"agree": 1, "disagree": 0, "too_close_to_tell": 1}, "on_each_pair's_order": {"agree": 0, "disagree": 0, "too_close_to_tell": 1}, "mean_difference": 0.0, "mean_absolute_difference_as_percent_of_the_mean_size": null, "mean_absolute_difference_in_changes_between_members_as_percent_of_their_mean_size": null}, "PBEsol against HSE06": {"on_each_member's_sign": {"agree": 0, "disagree": 0, "too_close_to_tell": 2}, "on_each_pair's_order": {"agree": 0, "disagree": 0, "too_close_to_tell": 1}, "mean_difference": -0.005, "mean_absolute_difference_as_percent_of_the_mean_size": null, "mean_absolute_difference_in_changes_between_members_as_percent_of_their_mean_size": null}}}]}